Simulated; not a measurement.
{"formula": "CaRh2O4", "space_group": "Pnma", "property": "electronic permittivity and Born charges", "method": {"name": "HSE06 perturbation theory, with the ions held, on the structure from r²SCAN", "program": "dft", "known_error": "In our tests of HSE06 on 19 crystals without moments, the electronic permittivity was typically 2% from the measured one, and at worst 35% too low."}, "notes": ["The indices and the reflectance, at normal incidence, hold well below the gap and above the vibrations, and the polarisability is by Clausius and Mossotti's relation. A single permittivity is a mean over directions, and the single index and the reflectance follow from the mean electronic permittivity. The principal indices are listed lowest first, and the birefringence is their spread.", "Tensors have x along a and y in the plane of a and b, and a Born tensor is that of the atom at its site's listed position, with a row for each direction of the field. An element's sites are numbered in the structure's order.", "The structure's stability wasn't tested in HSE06.", "The remaining notes are on the crystal's structure and ground state.", "In our tests on compounds of Rh, Ir, Pd, Pt or Au with oxygen or a halogen, the gap in r²SCAN was typically 30 to 50% narrower than HSE06's, which may itself be too wide."], "caution": "Some of these results are doubtful; see the notes after them.", "structure": {"cell": {"a": 9.027, "b": 3.116, "c": 10.775}, "sites": [["Ca", "4c", 0.2348, 0.25, 0.161], ["Rh", "4c", 0.0529, 0.25, 0.3838], ["Rh", "4c", 0.0911, 0.25, 0.9019], ["O", "4c", 0.0878, 0.25, 0.5733], ["O", "4c", 0.307, 0.25, 0.8323], ["O", "4c", 0.3818, 0.25, 0.5275], ["O", "4c", 0.4597, 0.25, 0.2888]], "relaxed_in": "r²SCAN", "starting_structure": "a measured one from the Crystallography Open Database"}, "values": {"electronic_permittivity": 6.18, "refractive_index": 2.49, "principal_refractive_indices": [2.388, 2.484, 2.584], "birefringence": 0.196, "reflectance_below_the_gap": 0.182, "electronic_polarisability_Å3_per_formula_unit": 11.5, "electronic_permittivity_tensor": [[5.7, 0, 0], [0, 6.68, 0], [0, 0, 6.17]], "born_charges_e": [{"site": "Ca", "mean": 2.85, "tensor": [[3.14, 0, 0.05], [0, 2.4, 0], [0.07, 0, 2.99]]}, {"site": "Rh1", "mean": 2.49, "tensor": [[1.6, 0, -0.56], [0, 3.13, 0], [-0.24, 0, 2.74]]}, {"site": "Rh2", "mean": 2.42, "tensor": [[2.3, 0, -0.87], [0, 3.01, 0], [-0.78, 0, 1.95]]}, {"site": "O1", "mean": -2.1, "tensor": [[-1.79, 0, 0.12], [0, -2.42, 0], [-0.02, 0, -2.09]]}, {"site": "O2", "mean": -1.86, "tensor": [[-2.31, 0, -0.15], [0, -2.16, 0], [-0.13, 0, -1.13]]}, {"site": "O3", "mean": -2.08, "tensor": [[-1.92, 0, -0.14], [0, -2.31, 0], [-0.14, 0, -2.02]]}, {"site": "O4", "mean": -1.71, "tensor": [[-1.02, 0, 0.15], [0, -1.67, 0], [0.54, 0, -2.45]]}]}, "ground_state": {"method": "r²SCAN", "program": "dft", "energy_above_hull_meV_per_atom": 0, "magnetic_order": "none"}, "notes_on_the_results": {"notes": ["Where the gap without exact exchange is narrow or closed, as it is here, HSE06's electronic permittivity can be far off."]}, "run_times": {"this_property": ["HSE06 single point (28 atoms, 24 k-points): 28 s on 16 vCPUs (AMD EPYC).", "HSE06 DFPT permittivity and Born charges with their ground state (28 atoms, 24 k-points, further k-points of its own for the field's response): 2.0 min on 32 vCPUs (AMD EPYC).", "Together these used 73 vCPU-minutes."]}}